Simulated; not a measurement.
{"fragment": "Ir(CH2CHCHCH2)", "formula": "IrC4H6", "face": "Ir(211)", "about": "Part of a network of reactions for the thermal atomic layer deposition of Ir on itself. The slab was cut from the crystal at rev-vdW-DF2's lattice (a = 3.859 Å), and is 8.5 Å thick, with its lowest 50% of atoms held. It has (111) terraces three atoms wide, between (100) steps. In rev-vdW-DF2's tests of this slab with Cl, CO and an adatom, a finer k-mesh than the energies' moved an energy of adsorption by up to 0.008 eV (0.4%), a wider cell (where the site was the same) by 0.009 eV (0.5%), and more held layers by 0.02 eV (1.2%), where the percentages are of those energies' mean size.", "method": "Plane-wave PAW DFT. rev-vdW-DF2 made the structures and vibrations, from starts that learned potentials proposed, and r²SCAN+rVV10, optB88-vdW and RPBE are single points on those structures. optB88-vdW is close kin to rev-vdW-DF2, so their agreement shows little, and RPBE has no dispersion, so it binds large fragments too weakly. A star marks what is adsorbed. Each fragment is alone in its cell on a clean face, where a film that grows is crowded and rough. Energies are electronic, with no zero-point energy unless they say so. The slab is Ir72, with its lowest 36 atoms held, in a cell of 1.09 nm² by 25 Å, with a dipole correction. Its k-mesh is 2×2 shifted for structures and 3×3 shifted for energies, which are extrapolated from a Gaussian smearing of 0.2 eV. Each energy had a search for lower electronic states. rev-vdW-DF2's also tested for a magnet, and the other methods have spin only where it found one. Free molecules and solids were relaxed in rev-vdW-DF2 too, in cells and meshes of their own, and each method has one cutoff for them and the slab. Atoms count as bonded within 1.22 times the sum of their covalent radii plus 0.1 Å, and hollows of different stacking aren't told apart. Wavenumbers are with the slab held still, so by the reduced mass the stretch of a bond to one of its atoms is too low, by up to about half where that atom is much the lighter.", "search": "The learned potential PET-MAD relaxed 112 starts, which were made by docking it at random sites. It then tried 96 changes to the lowest. Another learned potential relaxed 144 more starts. DFT relaxed 5 of the proposed structures.", "known_errors": ["Against 9 binding energies of H, O and small molecules on Ru, Rh and Ir, derived from measurements, the mean absolute error was 0.33 eV (29% of the mean size) in rev-vdW-DF2, 0.49 (43%) in r²SCAN+rVV10, 0.33 (29%) in optB88-vdW and 0.29 (25%) in RPBE. In rev-vdW-DF2, all of them were too strong. RPBE's error is mostly that of NH₃ and two alkanes, which it binds too weakly or not at all. In rev-vdW-DF2, 7 differences between them of over 0.2 eV (0.61 on average) were 25% off, and 100% had the right sign. So rev-vdW-DF2 missed our pass mark (0.2 eV and 25%, with differences under 50% off and 85% right in sign). Trends between faces are barely tested. No measured case had a halogen, a precursor or a large ligand, or was on Mo or a compound.", "In all 26 whole reactions that were checked against tabulated enthalpies (of metal halides, carbonyls and RuO₄), all four methods put the way from the gaseous precursor to the film too far uphill, by a mean 1.6 to 1.9 eV a molecule (47% to 57% of the mean size). Their spread doesn't show this error, and how it's shared among the steps is unknown.", "A random 75 early fragments were searched again, about three times as hard and from another seed. In rev-vdW-DF2 that found a state over 0.1 eV lower (3% of a mean formation energy) in 6 of them, by at most 0.8 eV. The larger ones among them had had about 50 to 65 starts on PET-MAD, where later ones have 112."], "first_starts_that_became_something_else_on_PET-MAD": {"IrH(CH2CHCCH2)*": 4, "Ir(CH2CH)2*": 2, "IrH(CH2CHCHCH)*": 1, "IrH(CHCHCHCH)* + H*": 1}, "formation_energy_eV": {"reaction": "Ir(solid) + 4 CH4(g) → Ir(CH2CHCHCH2)* + 5 H2(g)", "rev-vdW-DF2": 1.96, "r²SCAN+rVV10": 2.08, "optB88-vdW": 1.99, "RPBE": 3.32, "range": "1.36 eV, 58% of their mean size (0.12 eV without RPBE)", "signs": "agree"}, "in_rev-vdW-DF2": {"bonded": "Ir to 5 Ir; C to 1 Ir (×3)", "bonds_to_the_slab_Å": {"Ir1–Ir(s)": [2.55, 2.62, 2.64, 2.65, 2.7], "C5–Ir(s)": [2.15], "C7–Ir(s)": [2.27], "C9–Ir(s)": [2.15]}, "own_bonds_Å": {"Ir1–C2": 2.08, "C2–C5": 1.49, "C5–C7": 1.47, "C7–C9": 1.43}, "bader_charge_e": -0.09, "bader_charges_e": {"Ir1": 0.09, "C2": -0.15, "C5": -0.08, "C7": -0.08, "C9": -0.11}, "work_function_eV": {"clean": 5.53, "with_it": 4.73}, "d_band_centre_of_the_bonded_atoms_when_clean_eV": -2.07, "largest_move_of_a_slab_atom_Å": 0.1, "wavenumbers_cm-1": "76 80 101 124 139 174 284 332 405 482 493 532 607 742 819 876 892 935 991 1003 1056 1163 1179 1252 1362 1382 1442 2879 2972 2991 3003 3029 3083", "poses_and_their_eV_above_it_on_the_structures_mesh": [["Ir to 5 Ir; C to 1 Ir (×3)", 0.0], ["Ir to 5 Ir; C to 1 Ir (×2)", 0.03], ["Ir to 5 Ir; C to 1 Ir (×2)", 0.21], ["Ir to 5 Ir; C to 1 Ir", 0.36], ["Ir to 5 Ir; C to 1 Ir (×3)", 0.4]], "structure_Å": "Ir1 0.00 0.00 0.77; C2 0.11 -1.09 2.54; H3 -0.76 -0.84 3.17; H4 1.04 -0.68 2.97; C5 0.20 -2.53 2.18; H6 -0.54 -3.20 2.64; C7 1.54 -3.12 2.03; H8 2.37 -2.41 2.02; C9 1.83 -4.51 2.22; H10 1.04 -5.18 2.55; H11 2.83 -4.77 2.57; Ir(s) -1.05 1.03 -1.41; Ir(s) 1.14 -0.75 -1.39; Ir(s) 1.42 1.81 -0.64; Ir(s) -2.43 -0.76 0.02; Ir(s) -0.35 -2.53 0.10; Ir(s) 1.79 -4.26 0.09"}, "run_times": ["a search for a fragment's poses with the learned potential PET-MAD (83 atoms): 728 s on 16 vCPUs (Intel Xeon).", "relaxations with a learned potential, and not DFT (83 atoms): 23 s on one shared H100.", "rev-vdW-DF2 relaxation of a slab, 6 runs (72 to 83 atoms): 37 to 601 s each on 16 vCPUs (AMD EPYC, Intel Xeon).", "rev-vdW-DF2 single point on a slab, with a search for lower electronic states, 4 runs (72 to 83 atoms): 23 to 389 s each on 16 vCPUs (AMD EPYC).", "r²SCAN+rVV10 single point on a slab, with a search for lower electronic states, 2 runs (72 to 83 atoms): 120 to 273 s each on 16 vCPUs (AMD EPYC).", "optB88-vdW single point on a slab, with a search for lower electronic states, 2 runs (72 to 83 atoms): 48 to 287 s each on 16 vCPUs (AMD EPYC, Intel Xeon).", "RPBE single point on a slab, with a search for lower electronic states, 2 runs (72 to 83 atoms): 37 to 82 s each on 16 vCPUs (AMD EPYC).", "rev-vdW-DF2 force constants of an adsorbate by finite differences in the DFT code, 2 runs (83 atoms): 573 to 802 s each on 16 vCPUs (AMD EPYC)."]}